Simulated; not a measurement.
{"formula": "Sc6Rh5Ir", "space_group": "Cmmm", "property": "plasma frequency and Fermi velocity", "method": {"name": "r²SCAN", "program": "The DFT code and BoltzTraP2 26.3.1", "known_error": "In our tests on 28 metals, its plasma frequencies missed the measured ones by 13% in the median and were mostly too high, most of all in the magnets Fe and FeSn, at 1.7 and 2.6 times the measured."}, "notes": ["BoltzTraP2 interpolated the bands from 9255 irreducible k-points. The sums over the Fermi surface are at 300 K, without spin–orbit coupling. The plasma frequency is Drude's, unscreened. All electrons are taken to have one mean free path λ, which isn't calculated. Correlations that make electrons heavier are left out."], "values": {"plasma_frequency_eV": 3.96, "rms_fermi_velocity_1e5_m_per_s": 5.95, "resistivity_times_mean_free_path_1e-16_ohm_m2": 20.4, "lowest_plasma_frequency_eV": 3.87, "highest_plasma_frequency_eV": 4.0, "resistivity_times_mean_free_path_along_best_axis_1e-16_ohm_m2": 19.8, "resistivity_times_mean_free_path_along_worst_axis_1e-16_ohm_m2": 21.3}, "structure": {"cell": {"a": 4.541, "b": 13.623, "c": 6.419}, "sites": [["Sc", "4k", 0, 0, 0.2503], ["Sc", "8n", 0, 0.3335, 0.25], ["Rh", "2b", 0.5, 0, 0], ["Rh", "4i", 0, 0.1667, 0], ["Rh", "4j", 0, 0.1671, 0.5], ["Ir", "2c", 0.5, 0, 0.5]], "relaxed_in": "r²SCAN", "starting_structure": "a calculated one from the Alexandria database"}, "ground_state": {"method": "r²SCAN", "program": "dft", "energy_above_hull_meV_per_atom": 2, "magnetic_order": "none"}, "notes_on_the_results": {"notes": ["The plasma frequency is 4.00 eV along c, 4.00 along a and 3.87 along b, with a root mean square of 3.96. On their own k-mesh, these sums have 0.28 states per eV and atom at the Fermi level.", "The resistivity times λ is 19.8 × 10⁻¹⁶ Ω m² along a, 20.0 along c and 21.3 along b, with a harmonic mean of 20.4."]}, "run_times": {"this_property": ["r²SCAN single point with band energies, 23 runs (12 atoms, 216 k-points): from 8 s (bands at 80 k-points) to 39 s (bands at 1,029 k-points) on 16 vCPUs (AMD EPYC), summing to 9.7 min.", "BoltzTraP2, band interpolation and Boltzmann transport, 4 runs (12 atoms, 7 bands): from 7 s (80 irreducible k-points) to 13 s (1,222 irreducible k-points) on 4 vCPUs (AMD EPYC), summing to 37 s.", "BoltzTraP2, band interpolation and Boltzmann transport, 2 runs (12 atoms, 7 bands): 47 s (3,381 irreducible k-points) and 5.3 min (9,255 irreducible k-points) on 32 vCPUs (AMD EPYC).", "Together these used 5.9 vCPU-hours."]}}